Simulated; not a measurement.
{"series": "Ions by the loss of F from SiHFIₙ, in the gas", "what_changes": "the number of I ligands, n", "about": "These values are gathered from the members' own records, and the series may have further members that aren't given here. A pair of members is compared in the methods that have both. The methods disagree on it if two put it in opposite orders, each by more than any stated margin, and it's otherwise too close to tell if one is within that margin. Signs are counted likewise. A percentage is null where the mean size is within the margin. Agreement between methods doesn't show that they're right.", "quantities": [{"quantity": "the threshold at 0 K of dissociative attachment, with the electron on what is lost, in eV", "methods_and_checks": ["A threshold is the least energy that an electron has to bring for the parts at rest, with no barrier or resonance calculated, and a negative one means that the step gives out energy. Single points in PySCF, in a triple-zeta basis with diffuse functions (quadruple zeta for CCSD(T)), on ωB97X-D3(BJ) structures, with a shared spin–orbit shift and, unless the value is vertical, zero-point energy. A member may never have been made. Each ion has the lowest form that any start reached. Other isomers weren't searched for, and may lie lower. Thresholds of attachment aren't checked against measurements."], "members": [{"member": "e⁻ + SiHF → SiH + F⁻", "ωB97M-V": 2.88, "PBE0-D3(BJ)": 2.73, "r²SCAN-D4": 2.76, "B2GP-PLYP-D3(BJ)": 2.75, "CCSD(T)": 2.82}, {"member": "e⁻ + SiHFI → SiHI + F⁻", "ωB97M-V": 1.59, "PBE0-D3(BJ)": 1.83, "r²SCAN-D4": 2.01, "B2GP-PLYP-D3(BJ)": 1.72, "CCSD(T)": 1.67}, {"member": "e⁻ + SiHFI2 → SiHI2 + F⁻", "ωB97M-V": 3.0, "PBE0-D3(BJ)": 2.82, "r²SCAN-D4": 2.85, "B2GP-PLYP-D3(BJ)": 2.88, "CCSD(T)": 2.99}], "agreement": {"margin": 0.05, "all methods": {"on_each_member's_sign": {"agree": 3, "disagree": 0}, "on_each_pair's_order": {"agree": 3, "disagree": 0}}, "PBE0-D3(BJ) against ωB97M-V": {"on_each_member's_sign": {"agree": 3, "disagree": 0}, "on_each_pair's_order": {"agree": 3, "disagree": 0}, "mean_difference": -0.03, "mean_absolute_difference_as_percent_of_the_mean_size": 7.6, "mean_absolute_difference_in_changes_between_members_as_percent_of_their_mean_size": 29.8}, "r²SCAN-D4 against ωB97M-V": {"on_each_member's_sign": {"agree": 3, "disagree": 0}, "on_each_pair's_order": {"agree": 3, "disagree": 0}, "mean_difference": 0.05, "mean_absolute_difference_as_percent_of_the_mean_size": 9.2, "mean_absolute_difference_in_changes_between_members_as_percent_of_their_mean_size": 40.4}, "B2GP-PLYP-D3(BJ) against ωB97M-V": {"on_each_member's_sign": {"agree": 3, "disagree": 0}, "on_each_pair's_order": {"agree": 3, "disagree": 0}, "mean_difference": -0.04, "mean_absolute_difference_as_percent_of_the_mean_size": 5.1, "mean_absolute_difference_in_changes_between_members_as_percent_of_their_mean_size": 18.4}, "CCSD(T) against ωB97M-V": {"on_each_member's_sign": {"agree": 3, "disagree": 0}, "on_each_pair's_order": {"agree": 3, "disagree": 0}, "mean_difference": 0.00333, "mean_absolute_difference_as_percent_of_the_mean_size": 2.0, "mean_absolute_difference_in_changes_between_members_as_percent_of_their_mean_size": 9.9}}}, {"quantity": "the threshold at 0 K of dissociative ionisation, in eV", "methods_and_checks": ["A threshold is the least energy that an electron has to bring for the parts at rest, with no barrier or resonance calculated, and a negative one means that the step gives out energy. Single points in PySCF, in a triple-zeta basis with diffuse functions (quadruple zeta for CCSD(T)), on ωB97X-D3(BJ) structures, with a shared spin–orbit shift and, unless the value is vertical, zero-point energy. A member may never have been made. Each ion has the lowest form that any start reached. Other isomers weren't searched for, and may lie lower. The check that follows covers only the members that are marked as within it. On 16 measured thresholds of dissociative ionisation (of halomethanes, three hydrides and three carbonyls), ωB97M-V is off by a mean of 0.25 eV (2.1%), which passes the limit of 3% that was set beforehand, as do its trends."], "members": [{"member": "e⁻ + SiHF → SiH⁺ + F + 2 e⁻", "ωB97M-V": 13.95, "PBE0-D3(BJ)": 14.03, "r²SCAN-D4": 14.26, "B2GP-PLYP-D3(BJ)": 13.97, "CCSD(T)": 14.08}, {"member": "e⁻ + SiHFI → SiHI⁺ + F + 2 e⁻", "ωB97M-V": 13.73, "PBE0-D3(BJ)": 13.69, "r²SCAN-D4": 13.83, "B2GP-PLYP-D3(BJ)": 13.71, "CCSD(T)": 13.79}, {"member": "e⁻ + SiHFI2 → SiHI2⁺ + F + 2 e⁻", "ωB97M-V": 13.68, "PBE0-D3(BJ)": 13.49, "r²SCAN-D4": 13.62, "B2GP-PLYP-D3(BJ)": 13.55, "CCSD(T)": 13.67}], "agreement": {"margin": 0.05, "all methods": {"on_each_member's_sign": {"agree": 3, "disagree": 0}, "on_each_pair's_order": {"agree": 2, "disagree": 0, "too_close_to_tell": 1}}, "PBE0-D3(BJ) against ωB97M-V": {"on_each_member's_sign": {"agree": 3, "disagree": 0}, "on_each_pair's_order": {"agree": 2, "disagree": 0, "too_close_to_tell": 1}, "mean_difference": -0.05, "mean_absolute_difference_as_percent_of_the_mean_size": 0.7, "mean_absolute_difference_in_changes_between_members_as_percent_of_their_mean_size": 100.0}, "r²SCAN-D4 against ωB97M-V": {"on_each_member's_sign": {"agree": 3, "disagree": 0}, "on_each_pair's_order": {"agree": 2, "disagree": 0, "too_close_to_tell": 1}, "mean_difference": 0.117, "mean_absolute_difference_as_percent_of_the_mean_size": 1.1, "mean_absolute_difference_in_changes_between_members_as_percent_of_their_mean_size": 137.0}, "B2GP-PLYP-D3(BJ) against ωB97M-V": {"on_each_member's_sign": {"agree": 3, "disagree": 0}, "on_each_pair's_order": {"agree": 2, "disagree": 0, "too_close_to_tell": 1}, "mean_difference": -0.0433, "mean_absolute_difference_as_percent_of_the_mean_size": 0.4, "mean_absolute_difference_in_changes_between_members_as_percent_of_their_mean_size": 55.6}, "CCSD(T) against ωB97M-V": {"on_each_member's_sign": {"agree": 3, "disagree": 0}, "on_each_pair's_order": {"agree": 2, "disagree": 0, "too_close_to_tell": 1}, "mean_difference": 0.06, "mean_absolute_difference_as_percent_of_the_mean_size": 0.5, "mean_absolute_difference_in_changes_between_members_as_percent_of_their_mean_size": 51.9}}}, {"quantity": "the threshold at 0 K of dissociative attachment, with the electron on what remains, in eV", "methods_and_checks": ["A threshold is the least energy that an electron has to bring for the parts at rest, with no barrier or resonance calculated, and a negative one means that the step gives out energy. Single points in PySCF, in a triple-zeta basis with diffuse functions (quadruple zeta for CCSD(T)), on ωB97X-D3(BJ) structures, with a shared spin–orbit shift and, unless the value is vertical, zero-point energy. A member may never have been made. Each ion has the lowest form that any start reached. Other isomers weren't searched for, and may lie lower. Thresholds of attachment aren't checked against measurements."], "members": [{"member": "e⁻ + SiHF → SiH⁻ + F", "ωB97M-V": 5.09, "PBE0-D3(BJ)": 4.61, "r²SCAN-D4": 4.59, "B2GP-PLYP-D3(BJ)": 4.96, "CCSD(T)": 4.91}, {"member": "e⁻ + SiHFI → SiHI⁻ + F", "ωB97M-V": 3.52, "PBE0-D3(BJ)": 3.45, "r²SCAN-D4": 3.61, "B2GP-PLYP-D3(BJ)": 3.62, "CCSD(T)": 3.54}, {"member": "e⁻ + SiHFI2 → SiHI2⁻ + F", "ωB97M-V": 3.46, "PBE0-D3(BJ)": 3.37, "r²SCAN-D4": 3.55, "B2GP-PLYP-D3(BJ)": 3.54, "CCSD(T)": 3.53}], "agreement": {"margin": 0.05, "all methods": {"on_each_member's_sign": {"agree": 3, "disagree": 0}, "on_each_pair's_order": {"agree": 2, "disagree": 0, "too_close_to_tell": 1}}, "PBE0-D3(BJ) against ωB97M-V": {"on_each_member's_sign": {"agree": 3, "disagree": 0}, "on_each_pair's_order": {"agree": 3, "disagree": 0}, "mean_difference": -0.213, "mean_absolute_difference_as_percent_of_the_mean_size": 5.3, "mean_absolute_difference_in_changes_between_members_as_percent_of_their_mean_size": 25.2}, "r²SCAN-D4 against ωB97M-V": {"on_each_member's_sign": {"agree": 3, "disagree": 0}, "on_each_pair's_order": {"agree": 3, "disagree": 0}, "mean_difference": -0.107, "mean_absolute_difference_as_percent_of_the_mean_size": 5.6, "mean_absolute_difference_in_changes_between_members_as_percent_of_their_mean_size": 36.2}, "B2GP-PLYP-D3(BJ) against ωB97M-V": {"on_each_member's_sign": {"agree": 3, "disagree": 0}, "on_each_pair's_order": {"agree": 3, "disagree": 0}, "mean_difference": 0.0167, "mean_absolute_difference_as_percent_of_the_mean_size": 2.6, "mean_absolute_difference_in_changes_between_members_as_percent_of_their_mean_size": 14.1}, "CCSD(T) against ωB97M-V": {"on_each_member's_sign": {"agree": 3, "disagree": 0}, "on_each_pair's_order": {"agree": 2, "disagree": 0, "too_close_to_tell": 1}, "mean_difference": -0.03, "mean_absolute_difference_as_percent_of_the_mean_size": 2.2, "mean_absolute_difference_in_changes_between_members_as_percent_of_their_mean_size": 15.3}}}]}